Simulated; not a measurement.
{"property": "core-level binding energies and their shifts (XPS)", "surface": "amorphous Al₂O₃ with 7.2 OH per nm²", "species": "butanal (butanal), adsorbed whole. Its O is bonded to 1 Al of the surface.", "structure_from": "r²SCAN+rVV10 in our DFT code relaxed it, after a search with a learned potential. It's the lowest structure found in which the adsorbate stays whole, and its reactions, which may lead lower, weren't searched for. In that functional it lies at -1.21 eV from the clean slab and the free adsorbate.", "series": ["Core levels after adsorption of aldehydes and ketones on amorphous Al₂O₃ with 7.2 OH per nm², changing the groups on the carbonyl", "Core levels after adsorption of butanal on hydroxylated amorphous oxides, changing the oxide"], "slab": "The slab was cut from a glass that the learned potential PET-MAD-S 1.6 quenched from the melt, and that r²SCAN+rVV10 relaxed to zero stress. Its lower part is held, and carries three split water molecules. That potential placed the water, and annealed the slab, and r²SCAN+rVV10 then chose among several forms. Here its cell has 36 Al, 62 O, 22 H and 4 C in all, on 1.11 nm², which makes 0.90 of the added species per nm². This is one patch of 1.1 nm² of one glass, whose sites differ from each other and from other patches'. The clean face is metastable, as a rearranged form of a slab of 111 atoms lies about 1.0 eV lower in r²SCAN+rVV10.", "definition": "A binding energy is the energy that takes one electron out of that atom's core shell, with the other electrons relaxed and the nuclei held, as in the main line of an X-ray photoelectron spectrum (XPS). It counts from the clean face's vacuum level, with the substrate's own lines held where they are on the clean face, as spectra are aligned in practice. A measured spectrum counts from the sample's Fermi level, and so lies several eV lower, so it's the distances between the lines here, the substrate's included, that compare with one. A shift is this line less the other, so that a positive one is a higher binding energy. Its initial-state part is the change in the depth of the shell's Kohn–Sham level without a hole, and its final-state part is the rest, which is negative where the hole is better screened. Satellites, multiplets and vibrations are left out.", "method": "Plane-wave PAW DFT in VASP 6.6.1, in r²SCAN, HSE06 and PBEsol, all on that one structure, with a cutoff of 450 eV, real-space projectors, Gaussian smearing of 0.05 eV, the Γ point, and the Coulomb kernel cut off across the vacuum. The PAW files are Al_GW, O, H and C. Each energy is the difference of two self-consistent total energies, with and without the hole (ΔSCF). The hole is spherical and has no spin, and the rest of the core is frozen. The runs have no spin. The electron leaves the slab. Our own classical correction turns the thin slab, with a hole in every cell, into a thick solid with one hole. It treats the hole as a charge in a layered dielectric (after Komsa and Pasquarello, Phys. Rev. Lett. 110, 095505, 2013), whose permittivity is the slab's own answer to a field in r²SCAN. With a hole the bands' fillings are held, with few or no empty bands, so VASP's warnings of too few bands and of their order are expected. The energy is minimised until a step gains under 3 meV, or for at most 16 steps (twice, if those still gain over 30), in PBEsol from the ground state's orbitals, and then in each other functional from the last one's. That aims at the state which grows out of the ground state, though where the hole pulls an empty level down, electrons can drift into it. Charges are Bader's, from critic2, and count the hole's own. They're only a rough guide to a shift, since a hole makes its atom's basin swell, and the border between two atoms of one element moves easily. So a species' gain of Bader electrons overstates what the hole draws from the slab, most of all where its atom is bonded to the surface. A bond here is a distance within about 0.4 Å of the sum of two covalent radii.", "scale": "The calculation gives only differences, so each functional is made to match one measured line of each element, which no shift depends on: O 1s at 539.9 eV in H2O gas (as given by Ozaki et al., 2016); C 1s at 290.84 eV in CH4 gas (as given by Wang and Chong, 2025); Al 2p3/2 at 72.7 eV from the Fermi level in aluminium (as given by Preobrajenski et al., 2021), with HSE06 made to match r²SCAN on AlCl3 gas instead. ", "known_errors": "Our lab check was on OH, water and small molecules on oxides, half of them on TiO₂. r²SCAN missed 14 measured shifts between two lines of one element in one sample by 0.30 eV on average, or 11% of their mean size (HSE06 by 0.31 eV and PBEsol by 0.29 eV), and by 1.1 at most, and had the right sign in 14 of the 14 of 0.2 eV or more. It missed 4 distances between lines of unlike elements by 0.34 eV on average, or 0.16% (HSE06 by 0.26 eV and PBEsol by 0.53 eV), and by 0.5 at most. That met our own marks. The scale of Al is set in a metallic crystal, and carries over to other materials less well. On such scales r²SCAN's binding energies of gases were off from measurements by -0.1 to +0.1 eV for Sn, -1.2 to -0.3 eV for Ti, -1.1 to -0.3 eV for Cr, +0.3 to +0.4 eV for Fe and +0.2 to +0.9 eV for Co (at most 0.3%), and no other element was tested. A distance between such a line and another element's has that error too, and shifts between like compounds should be surer. On the molecules by which we chose the PAW files, r²SCAN's shifts differed on average from those of all-electron PySCF, whose whole core relaxes, by 0.03 eV for O (2%; 8 molecules; 0.05 eV in the final-state part alone), 0.05 eV for C (1%; 10 molecules; 0.03 eV in the final-state part alone) and 0.15 eV for Al (6%; 6 molecules; 0.09 eV in the final-state part alone). In tests on a few insulators and semiconductors, a line moved by 0.03 eV on average and 0.16 at most with the holes twice as far apart, at the same coverage (21 holes, in PBEsol); by 0.03 eV on average and 0.10 at most with a thicker slab (9 holes, in PBEsol); by 0.01 eV on average and 0.08 at most with a finer k-mesh (15 holes, in PBEsol); by 0.03 eV on average and 0.13 at most with a cutoff of 600 eV and exact projectors (9 holes, in r²SCAN). Between our thin slabs of one compound, the distance of the substrate's own lines from each other varies by up to about 0.4 eV (0.7 in SrTiO₃). No shift of a surface species from a free molecule was checked against measurements, and such a one also has the error of the face's vacuum level. The lines are for this coverage, and include the field of the species in the other cells. In three PBEsol tests outside metals, a quarter of the coverage moved a line by 0.14 to 0.37 eV, or 14 to 27% of the species' change to the vacuum level. A line also depends on its structure: bonds 0.02 Å shorter moved one molecule's Hf 4f by 0.22 eV.", "substrate": {"about": "Its own lines are of a hole on one atom near the clean slab's middle, which is only 5 Å under its outermost atoms, moved by their initial-state shifts to the mean of that element's atoms there.", "binding_energy_eV": {"Al 2p3/2": {"r²SCAN": 79.2, "HSE06": 79.16, "PBEsol": 78.93}, "O 1s": {"r²SCAN": 536.03, "HSE06": 535.99, "PBEsol": 536.04}}, "standard_deviation_of_those_atoms'_levels_in_r²SCAN_eV": {"Al": 0.38, "O": 0.44}, "electronic_permittivity_in_the_slab's_middle_in_r²SCAN": 2.8, "change_of_the_vacuum_level_from_the_clean_face's_in_r²SCAN_eV": -0.87}, "lines": [{"line": "O 1s", "atom": "O1", "which_is": "O in butanal, bonded to C, and to Al of the surface", "atoms_like_it_with_itself": 1, "bond_lengths_ang": {"C": [1.23], "surface Al": [1.98]}, "height_over_the_clean_face's_outermost_heavy_atom_ang": -0.1, "rerun": "So r²SCAN and HSE06 were run again from r²SCAN's own ground state, which stops sooner, with less of that transfer, and those are the values here. Where a transfer is real, the first value may be the better one. PBEsol's correction for the images takes the new dipole too. At first r²SCAN gave 538.44 eV.", "doubt": "Its energy was slow to settle, probably as electrons drifted into a level that the hole pulls down. So every functional's value may include some or all of that transfer, and a measured line may be split, or lie higher. ", "binding_energy_eV": {"r²SCAN": 538.75, "HSE06": 538.8, "PBEsol": 538.67}, "shifts": [{"from": "the substrate's own line", "eV": {"r²SCAN": 2.72, "HSE06": 2.81, "PBEsol": 2.63}, "initial-state_part_in_r²SCAN_eV": 2.44, "final-state_part_in_r²SCAN_eV": 0.28}, {"from": "free butanal's O bonded to C", "eV": {"r²SCAN": 0.55, "HSE06": 0.6, "PBEsol": 0.38}, "initial-state_part_in_r²SCAN_eV": 1.88, "final-state_part_in_r²SCAN_eV": -1.33}], "in_r²SCAN": {"bader_charge_without_and_with_the_hole_e": [-1.25, -0.74], "species'_gain_of_bader_electrons_with_the_hole": 0.26, "correction_for_the_hole's_images_already_included_eV": 3.01}}, {"line": "C 1s", "atom": "C2", "which_is": "C in butanal, bonded to H, O and C", "atoms_like_it_with_itself": 1, "bond_lengths_ang": {"H": [1.1], "O": [1.23], "C": [1.48]}, "height_over_the_clean_face's_outermost_heavy_atom_ang": 0.7, "binding_energy_eV": {"r²SCAN": null, "HSE06": null, "PBEsol": null}}, {"line": "C 1s", "atom": "C3", "which_is": "C in butanal, bonded to 3 H and C", "atoms_like_it_with_itself": 1, "bond_lengths_ang": {"H": [1.09, 1.09, 1.09], "C": [1.53]}, "height_over_the_clean_face's_outermost_heavy_atom_ang": 1.1, "binding_energy_eV": {"r²SCAN": 290.66, "HSE06": 290.69, "PBEsol": 290.6}, "shifts": [{"from": "free butanal's C bonded to 3 H and C", "eV": {"r²SCAN": -0.13, "HSE06": -0.11, "PBEsol": -0.21}, "initial-state_part_in_r²SCAN_eV": 0.72, "final-state_part_in_r²SCAN_eV": -0.85}], "in_r²SCAN": {"bader_charge_without_and_with_the_hole_e": [0.01, -1.15], "species'_gain_of_bader_electrons_with_the_hole": 0.06, "correction_for_the_hole's_images_already_included_eV": 3.19}}, {"line": "C 1s", "atom": "C4", "which_is": "C in butanal, bonded to 2 H and 2 C", "atoms_like_it_with_itself": 1, "bond_lengths_ang": {"H": [1.09, 1.09], "C": [1.52, 1.53]}, "height_over_the_clean_face's_outermost_heavy_atom_ang": 2.1, "binding_energy_eV": {"r²SCAN": 291.11, "HSE06": 291.17, "PBEsol": 291.09}, "shifts": [{"from": "free butanal's C bonded to 2 H and 2 C (the one at 290.87 eV in r²SCAN, 1.52 and 1.52 Å from its heavy neighbours)", "eV": {"r²SCAN": 0.24, "HSE06": 0.27, "PBEsol": 0.15}, "initial-state_part_in_r²SCAN_eV": 0.97, "final-state_part_in_r²SCAN_eV": -0.73}], "in_r²SCAN": {"bader_charge_without_and_with_the_hole_e": [0.04, -1.05], "species'_gain_of_bader_electrons_with_the_hole": 0.07, "correction_for_the_hole's_images_already_included_eV": 3.28}}, {"line": "C 1s", "atom": "C5", "which_is": "C in butanal, bonded to 2 H and 2 C", "atoms_like_it_with_itself": 1, "bond_lengths_ang": {"H": [1.1, 1.1], "C": [1.48, 1.52]}, "height_over_the_clean_face's_outermost_heavy_atom_ang": 2.0, "doubt": "Its energy was slow to settle, probably as electrons drifted into a level that the hole pulls down. So every functional's value may include some or all of that transfer, and a measured line may be split, or lie higher. ", "binding_energy_eV": {"r²SCAN": 291.31, "HSE06": 291.42, "PBEsol": 291.25}, "shifts": [{"from": "free butanal's C bonded to 2 H and 2 C (the one at 291.14 eV in r²SCAN, 1.50 and 1.52 Å from its heavy neighbours)", "eV": {"r²SCAN": 0.17, "HSE06": 0.24, "PBEsol": 0.07}, "initial-state_part_in_r²SCAN_eV": 1.02, "final-state_part_in_r²SCAN_eV": -0.85}], "in_r²SCAN": {"bader_charge_without_and_with_the_hole_e": [0.01, -1.11], "species'_gain_of_bader_electrons_with_the_hole": 0.14, "correction_for_the_hole's_images_already_included_eV": 3.21}}, {"line": "Al 2p3/2", "atom": "Al6", "which_is": "surface Al bonded to 5 O, and to O of the species", "atoms_like_it_with_itself": 1, "bond_lengths_ang": {"O": [1.83, 1.88, 1.88, 1.94, 2.07], "species O": [1.98]}, "height_over_the_clean_face's_outermost_heavy_atom_ang": -2.0, "binding_energy_eV": {"r²SCAN": 79.84, "HSE06": 79.81, "PBEsol": 79.54}, "shifts": [{"from": "the substrate's own line", "eV": {"r²SCAN": 0.64, "HSE06": 0.65, "PBEsol": 0.6}, "initial-state_part_in_r²SCAN_eV": 0.53, "final-state_part_in_r²SCAN_eV": 0.11}], "in_r²SCAN": {"bader_charge_without_and_with_the_hole_e": [2.52, 2.98], "correction_for_the_hole's_images_already_included_eV": 2.78}}], "agreement_of_the_functionals": {"shifts_whose_sign_they_agree_on": 5, "shifts_whose_sign_they_disagree_on": 0, "other_shifts_within_0.1_eV_of_zero_in_one_or_more": 1, "their_mean_span": "0.14 eV, or 19% of the shifts' mean size"}, "clean_face's_top_atoms'_binding_energies_in_r²SCAN_eV": ["O bonded to H and 2 Al, 1.3 Å deep: 537.32", "O bonded to H and 2 Al, 2.4 Å deep: 537.54", "Al bonded to 5 O, 1.4 Å deep: 79.40", "Al bonded to 5 O, 3.2 Å deep: 79.84", "O bonded to H and Al, 0.0 Å deep: 536.31", "O bonded to H and Al, 0.5 Å deep: 537.19", "O bonded to H and 3 Al, 2.9 Å deep: 537.35", "Al bonded to 6 O, 2.8 Å deep: 79.67", "O bonded to 3 Al, 2.8 Å deep: 535.97", "O bonded to 3 Al, 2.8 Å deep: 536.76", "Al bonded to 4 O, 3.0 Å deep: 79.31", "O bonded to 2 Al, 2.5 Å deep: 535.84"], "structure": {"about": "In Å, with z along the outward normal. The atoms with lines are numbered, and the rest of the species and the slab's nearest atoms follow.", "cell_ang": [[10.363, 0.0, 0.0], [-0.074, 10.699, 0.0], [0.0, 0.0, 25.0]], "atoms": ["O1 0.00 0.00 0.00", "C2 0.78 -0.49 0.82", "C3 -1.78 -2.29 1.19", "C4 -1.20 -1.29 2.18", "C5 0.31 -1.14 2.06", "Al6 0.60 0.24 -1.88", "H -2.86 -2.40 1.33", "H -1.34 -3.28 1.33", "H -1.63 -1.97 0.16", "H -1.67 -0.31 2.03", "H -1.44 -1.60 3.20", "H 0.83 -2.10 2.09", "H 0.75 -0.57 2.89", "H 1.86 -0.48 0.61", "O 1.65 -1.26 -1.83", "O 1.94 1.40 -1.25", "O -0.97 -0.71 -2.32", "O -0.52 1.75 -2.34", "O 1.60 0.54 -3.66", "H -0.24 -3.51 -0.57", "H 1.66 2.25 -0.85", "O 3.02 -2.85 0.16", "Al -1.86 0.73 -2.87", "Al 2.61 -1.04 -3.39", "H 3.89 -2.45 0.19", "Al 2.96 1.62 -2.76", "O 0.61 -3.83 -0.86", "Al 2.18 -2.90 -1.36", "Al -0.97 -2.06 -3.45", "Al 0.06 3.08 -3.31", "O -1.91 -3.49 -2.69", "O 0.67 -2.28 -4.01", "O 3.90 0.09 -2.67", "O 1.81 3.24 -3.23"]}, "run_times": ["the ground state of a slab in VASP, in PBEsol and then r²SCAN and then HSE06, with its answer to a field (124 atoms): 920 s on 16 vCPUs (AMD EPYC).", "a core hole of a slab in VASP, in PBEsol and then r²SCAN and then HSE06, 6 runs (124 atoms): 352 to 704 s each on 16 vCPUs (AMD EPYC, Intel Xeon).", "a core hole of a slab in VASP, in r²SCAN and then HSE06 (124 atoms): 801 s on 16 vCPUs (Intel Xeon)."]}